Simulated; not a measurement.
{"formula": "Bi2MnTe4", "space_group": "R-3m", "property": "the optical frequencies, with the atoms that move in each", "method": {"name": "lattice dynamics at Γ, starting from the crystal as relaxed in PBE", "program": "our DFT code", "run_in": "PBE", "as_run": ["Our DFT code calculated the vibrations at Γ by perturbation theory in PBE, for the relaxed crystal, in its magnetic order and averaged over that order's domains."], "in_general": "The harmonic frequencies at the zone centre of the primitive cell are calculated in the ground state's own method and magnetic order, for a metal or an insulator. They leave out the longitudinal shift, anharmonicity and the rest of the zone, so they can't show that a crystal is stable. Against 15 or more crystals' measurements, r²SCAN's and HSE06's highest frequency was typically 2 or 3% off, more if soft. Our DFT code gives the force constants, or VASP the forces on displaced atoms, from which our own scripts take them. The scripts impose the crystal's symmetry and the acoustic sum rule, and find the modes."}, "notes": ["Our DFT code calculated the vibrations at Γ by perturbation theory in PBE, for the relaxed crystal, in its magnetic order and averaged over that order's domains."], "values": {"lowest_optical_vibration_at_Γ_in_cm⁻¹": 25, "highest_vibration_at_Γ_without_the_longitudinal_shift_in_cm⁻¹": 145}, "structure": {"cell": {"a": 4.346, "c": 42.772}, "sites": [["Bi", "6c", 0, 0, 0.4194], ["Mn", "3a", 0, 0, 0], ["Te", "6c", 0, 0, 0.1269], ["Te", "6c", 0, 0, 0.298]], "relaxed_in": "PBE", "starting_structure": "a measured one from the Crystallography Open Database"}, "notes_on_the_results": {"notes": ["Optical vibrations at Γ in cm⁻¹, each with the element that has the largest share of its kinetic energy: 25 (×2, 62% Bi), 39 (52% Bi), 52 (×2, 56% Te), 65 (×2, 81% Te), 81 (79% Te), 90 (×2, 56% Te), 102 (×2, 81% Te), 110 (100% Te), 118 (×2, 58% Mn), 129 (59% Mn), 143 (53% Te), 145 (38% Te). In a polar crystal these are the transverse frequencies.", "Each element's frequency in cm⁻¹, if one of its atoms moved in every primitive cell, all in step, with the other atoms held, as a root mean square over sites and directions: Bi 74, Mn 112 and Te 86. The root mean square of all the frequencies at Γ, with the three acoustic ones as zero, is 87 cm⁻¹."]}, "run_times": {"this_calculation": ["Our DFT code, PBE DFPT Γ-point phonons with their ground state, 2 runs (14 atoms, spin-polarised): 13 min (48 k-points) and 3.4 h (225 k-points) on 16 vCPUs (AMD EPYC)."]}}